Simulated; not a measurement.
{"formula": "Ba8Hf3Sb4O24", "space_group": "I4/mmm", "property": "electric field gradients and quadrupole couplings", "method": {"name": "r²SCAN", "program": "dft", "known_error": "In our tests on 74 crystals, 83 quadrupole couplings of various elements lay typically 10% from the measured ones, and within 25% four times in five, though small ones can be far off."}, "notes": ["The gradients are for atoms at rest. Vzz is the tensor's principal value of largest size. A coupling is the size of eQVzz/h, for the isotope's tabulated quadrupole moment Q (Stone, IAEA, INDC(NDS)-0833, 2021). A site's number counts its element's sites in the structure's order.", "Spin–orbit coupling is left out, which can move the gradients at and beside Hf and Sb. In our tests it moved some heavy elements' by next to nothing, and Bi's in Bi₂Se₃ by over half.", "The remaining notes are on the crystal's structure and ground state.", "The gap in r²SCAN is typically 20 to 30% too narrow, by our tests."], "structure": {"cell": {"a": 8.256, "c": 16.635}, "sites": [["Ba", "16m", 0.2336, 0.2336, 0.3816], ["Hf", "2a", 0, 0, 0], ["Hf", "4d", 0, 0.5, 0.25], ["Sb", "4c", 0, 0.5, 0], ["Sb", "4e", 0, 0, 0.2424], ["O", "4e", 0, 0, 0.1247], ["O", "4e", 0, 0, 0.3575], ["O", "8g", 0, 0.5, 0.1243], ["O", "8i", 0.2518, 0, 0], ["O", "8j", 0.2298, 0.5, 0], ["O", "16n", 0, 0.2468, 0.2436]], "relaxed_in": "r²SCAN", "starting_structure": "a guess, made by putting other elements into another crystal's structure, and relaxing or resizing it with learned potentials"}, "values": {"sites": {"Ba": {"Vzz_1e21_V_per_m2": -3.54, "asymmetry": 0.3, "isotope": "137Ba", "quadrupole_coupling_size_MHz": 20.2, "highest_NQR_line_MHz": 10.3}, "Hf1": {"Vzz_1e21_V_per_m2": 4.07, "asymmetry": 0.0, "isotope": "177Hf", "quadrupole_coupling_size_MHz": 331, "highest_NQR_line_MHz": 71.0}, "Hf2": {"Vzz_1e21_V_per_m2": -2.52, "asymmetry": 0.0, "isotope": "177Hf", "quadrupole_coupling_size_MHz": 205, "highest_NQR_line_MHz": 43.9}, "Sb1": {"Vzz_1e21_V_per_m2": -29.8, "asymmetry": 0.1, "Vzz_axis": "at right angles to c (towards a neighbouring O)", "isotope": "121Sb", "quadrupole_coupling_size_MHz": 391, "highest_NQR_line_MHz": 117}, "Sb2": {"Vzz_1e21_V_per_m2": -16.2, "asymmetry": 0.0, "Vzz_axis": "along c (towards a neighbouring O)", "isotope": "121Sb", "quadrupole_coupling_size_MHz": 213, "highest_NQR_line_MHz": 64.0}, "O1": {"Vzz_1e21_V_per_m2": 8.81, "asymmetry": 0.0, "isotope": "17O", "quadrupole_coupling_size_MHz": 5.45, "highest_NQR_line_MHz": 1.64}, "O2": {"Vzz_1e21_V_per_m2": 9.46, "asymmetry": 0.0, "isotope": "17O", "quadrupole_coupling_size_MHz": 5.85, "highest_NQR_line_MHz": 1.76}, "O3": {"Vzz_1e21_V_per_m2": 6.29, "asymmetry": 0.22, "isotope": "17O", "quadrupole_coupling_size_MHz": 3.89, "highest_NQR_line_MHz": 1.16}, "O4": {"Vzz_1e21_V_per_m2": 6.22, "asymmetry": 0.08, "isotope": "17O", "quadrupole_coupling_size_MHz": 3.85, "highest_NQR_line_MHz": 1.15}, "O5": {"Vzz_1e21_V_per_m2": 9.96, "asymmetry": 0.04, "isotope": "17O", "quadrupole_coupling_size_MHz": 6.16, "highest_NQR_line_MHz": 1.85}, "O6": {"Vzz_1e21_V_per_m2": 7.4, "asymmetry": 0.04, "isotope": "17O", "quadrupole_coupling_size_MHz": 4.58, "highest_NQR_line_MHz": 1.37}}}, "ground_state": {"method": "r²SCAN", "program": "dft", "energy_above_hull_meV_per_atom": 0, "magnetic_order": "none"}, "notes_on_the_results": {"notes": ["By Löwdin's projections, Sb1's p orbital along the axis of Vzz holds 0.61 electrons, and the two across it 0.60 each on average; Sb2's p orbital along the axis of Vzz holds 0.60 electrons, and the two across it 0.60 each on average. These counts move charge from anions to cations, so they compare only between sites with like neighbours, and to about 0.03 electron. In our tests an imbalance of under 0.2 electron followed the gradient poorly."]}, "run_times": {"this_property": ["r²SCAN single point with electric field gradients (39 atoms, 75 k-points): 12 s on 16 vCPUs (AMD EPYC).", "r²SCAN single point (39 atoms, 75 k-points): 21 s on 16 vCPUs (AMD EPYC).", "Together these used 8.8 vCPU-minutes."]}}